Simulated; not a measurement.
{"formula": "HfO2", "space_group": "Pca2_1", "property": "point defect", "of": {"defect": "interstitial Li"}, "method": {"name": "HSE06 supercell at one k-point, with the atoms relaxed from where r²SCAN left them after a search in PBEsol, and corrected for its size, with r²SCAN's changes of energy in a larger supercell of 192 atoms", "program": "VASP 6.6.1, with our DFT code for the band gap and the permittivities, and pydefect 0.10.1 for the correction", "known_error": "This sort of defect wasn't checked systematically, but donors' levels deeper than 0.1 eV were 0.3 eV from measured ones on average, and anion vacancies' 0.5 eV; those tests had no larger supercell and no relaxation in the hybrid."}, "notes": ["Charges from +1 to −1 were calculated, in a supercell of 96 atoms whose images lie 10.5 Å apart. There, at one mean-value k-point, away from Γ, VASP relaxed 16 defect structures with PBEsol, and then, with r²SCAN, the best at each charge that the defect held. A relaxation stops, often at its first step in the second functional, once it is predicted to gain under 4 meV more in the first or 8 meV in the second, and that gain is counted. One that runs out of steps may have up to 50 meV left. The size correction (after Kumagai and Oba) uses a static permittivity of 19 to 24 by axis.", "Only its likeliest places were calculated, so a lower one may have been missed. Only the nearest neighbours are listed, so longer bonds may be left out.", "The remaining notes are on the crystal's structure and ground state.", "The gap in r²SCAN is typically 20 to 30% too narrow, by our tests."], "caution": "Some of these results are doubtful; see the notes after them.", "structure": {"cell": {"a": 5.247, "b": 5.031, "c": 5.06}, "sites": [["Hf", "4a", 0.0325, 0.233, 0], ["O", "4a", 0.133, 0.43, 0.3602], ["O", "4a", 0.2321, 0.9611, 0.7499]], "relaxed_in": "r²SCAN", "starting_structure": "a calculated one from the Materials Project"}, "values": {"host_band_gap_eV": 6.08, "stable_charges": [1, 0], "further_charges_may_be_stable": true, "transition_levels": [{"charges": "+1/0", "above_valence_band_eV": 5.33, "below_conduction_band_eV": 0.75}], "capture_of_a_carrier": {"charge_before": 0, "captures": "hole", "zero_phonon_line_eV": 5.33, "relaxation_energy_eV": 1.33, "mean_phonon_energy_meV": 57, "huang_rhys_factor": 23.2, "classical_barrier_to_nonradiative_capture_eV": 3.02, "emission_peak_if_radiative_eV": 4.01, "emission_width_at_300_K_eV": 0.72}}, "ground_state": {"method": "r²SCAN", "program": "our DFT code", "energy_above_hull_meV_per_atom": 20, "magnetic_order": "none"}, "notes_on_the_results": {"notes": ["VASP then relaxed the perfect cell and four of the defect's structures in HSE06, on the same lattice. The perfect cell's atoms moved by up to 0.01 Å, which gained 0.02 eV, and the defect's structures were given the same moves beforehand. The valence-band top is the perfect cell's highest level, moved by r²SCAN's step from its k-point to the true top, and the gap of 6.1 eV is HSE06's by our DFT code. These values leave out spin–orbit coupling, which narrows the ground state's gap by 0.05 eV.", "The study in r²SCAN has these doubts. A charge more negative than 0 would be unusual for this defect, and isn't counted. By this method an electron also traps itself in the perfect crystal, by 0.36 eV, so no more than the rest of its depth binds it to the defect. Whether a charge more negative than 0 is stable isn't known, since that turns on an energy that this method can't give. The hybrid started only from its structures, so a level beside a charge of −1 isn't settled here either.", "With r²SCAN, VASP also relaxed the states that are stable or nearly so in a larger supercell, of 192 atoms whose images lie 14.3 Å apart, and corrected them likewise. That changed their energies by +0.01 eV at +1, −0.03 eV at 0 and +0.03 eV at −1. HSE06 wasn't run in that cell, and its energies at those charges are given the same changes.", "As the Fermi level rises through the gap, the defect's charge seems to go from +1 to 0, then −1. (+1/0) lies 5.33 eV above the valence-band top and 0.75 eV below the conduction-band bottom. (0/−1) isn't settled, and came out 5.42 eV above the valence-band top and 0.66 eV below the conduction-band bottom.", "Counting from the valence-band top, the study from r²SCAN's energies, in the same gap, has (+1/0) at 5.19 eV; (0/−1) unsettled at 5.39 eV. That study's energy at a charge of 0 isn't plain r²SCAN's, whose self-interaction tends to spread a carrier. The trapped electron's energy is taken from its orbital, as calculated in the same structure without that carrier. Not all of that study's levels are settled.", "At a charge of +1, it has 5 O at 1.77 to 2.05 Å. At a charge of 0, with one unpaired electron and 74% of the atoms' spin on two Hf, it has 5 O at 1.80 to 2.14 Å. At a charge of −1, it has 5 O at 1.81 to 2.10 Å.", "The defect's own relaxation in HSE06 gained 0.01 eV at +1, 0.02 eV at 0 and 0.02 eV at −1. With self-interaction taken out, the study in r²SCAN traps an electron 0.89 eV from the conduction-band bottom, at a charge of 0. Methods can differ by half an eV or more on such a carrier, even on one structure.", "At a charge of 0 the defect can capture a hole from the valence-band top, which frees 5.33 eV. The atoms then move, by 3.8 amu^½ Å in mass-weighted distance, and give 1.33 eV to phonons, so the emission peaks at 4.01 eV. Of that relaxation, 0.29 eV is the correction for the cell's size, mostly for the ions' polarisation beyond it. The motion and its forces are only those within the cell. By the forces that set off that motion, the phonons' mean energy is 57 meV, and so the Huang–Rhys factor is 23. That makes the band 0.65 eV wide at half its height in the cold, and 0.72 eV at 300 K. The two states' parabolas cross 3.0 eV up, which is the classical barrier to capture without light. Any error in HSE06's gap passes into these energies. Stiff modes rule the phonons' mean energy, so the Huang–Rhys factor is a lower bound. In our one test, HSE06 put the emission of C in GaN 0.6 eV too low.", "At a charge of −1 the defect has more electrons than its kind usually holds. The extra electrons may be trapped on the host's atoms beside it, and no run shows whether they would be lower if trapped far away.", "HSE06 often makes so wide a gap too narrow, by a few tenths of an eV or, in the widest, by over 2 eV, so levels may lie further from one edge or both than is given, and one just inside the true gap may be missed.", "The remaining notes are on the crystal's structure and ground state.", "The crystal lies 20 meV per atom above another structure of this formula, a measured one (COD 1528988) in space group P2_1/c."]}, "run_times": {"this_property": ["Our DFT code, r²SCAN single point (12 atoms, 96 k-points): 13 s on 4 vCPUs (AMD EPYC).", "Our DFT code, HSE06 single point with band energies (12 atoms, 36 k-points, bands at 10 k-points): 60 s on 16 vCPUs (AMD EPYC).", "Our DFT code, r²SCAN single point with band energies (12 atoms, 128 k-points, bands at 4 k-points): 17 s on 4 vCPUs (AMD EPYC).", "Our DFT code, r²SCAN DFPT Γ-point phonons, permittivity and Born charges with their ground state (12 atoms, 96 k-points, further k-points of its own for the field's response): 32 s on 16 vCPUs (AMD EPYC).", "pydefect, finite-size charge corrections, 30 runs: 2 to 3 s each on 4 vCPUs, summing to 65 s.", "Its runs, timed or not, include those on the perfect crystal, and the semilocal search for the defect's structures."]}}